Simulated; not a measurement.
{"formula": "Mg4Ag5Zn", "space_group": "P4/mmm", "property": "electric field gradients and quadrupole couplings", "method": {"name": "r²SCAN", "program": "dft", "known_error": "In our tests on 74 crystals, 83 quadrupole couplings of various elements lay typically 10% from the measured ones, and within 25% four times in five, though small ones can be far off."}, "notes": ["The gradients are for atoms at rest. Vzz is the tensor's principal value of largest size. A coupling is the size of eQVzz/h, for the isotope's tabulated quadrupole moment Q (Stone, IAEA, INDC(NDS)-0833, 2021). A site's number counts its element's sites in the structure's order."], "caution": "Some of these results are doubtful; see the notes after them.", "structure": {"cell": {"a": 3.276, "c": 16.281}, "sites": [["Mg", "2g", 0, 0, 0.1028], ["Mg", "2g", 0, 0, 0.3069], ["Ag", "1c", 0.5, 0.5, 0], ["Ag", "2h", 0.5, 0.5, 0.205], ["Ag", "2h", 0.5, 0.5, 0.4097], ["Zn", "1b", 0, 0, 0.5]], "relaxed_in": "r²SCAN", "starting_structure": "a calculated one from the Alexandria database"}, "values": {"sites": {"Mg1": {"Vzz_1e21_V_per_m2": 0.01}, "Mg2": {"Vzz_1e21_V_per_m2": 0.05, "asymmetry": 0.0, "isotope": "25Mg", "quadrupole_coupling_size_MHz": 0.254, "highest_NQR_line_MHz": 0.076}, "Ag1": {"Vzz_1e21_V_per_m2": 0.25, "asymmetry": 0.0}, "Ag2": {"Vzz_1e21_V_per_m2": null}, "Ag3": {"Vzz_1e21_V_per_m2": -1.16, "asymmetry": 0.0}, "Zn": {"Vzz_1e21_V_per_m2": -0.63, "asymmetry": 0.0, "Vzz_axis": "along c", "isotope": "67Zn", "quadrupole_coupling_size_MHz": 1.86, "highest_NQR_line_MHz": 0.559}}}, "ground_state": {"method": "r²SCAN", "program": "dft", "energy_above_hull_meV_per_atom": 5, "magnetic_order": "none"}, "notes_on_the_results": {"notes": ["In 10²¹ V/m², Vzz comes out as +0.24 (asymmetry 0.00) at Ag2. That isn't given as a value, since it changes much with the k-points.", "At Mg1, Mg2, Ag1 and Ag3, a coarser mesh of k-points may change the gradient by up to a quarter, or by 0.04 × 10²¹ V/m² where it is small.", "At Mg1 the asymmetry comes out as 0.00, and 25Mg's coupling and highest NQR line as 0.07 and 0.021 MHz. Only Vzz is given as a value, and it shows only that the gradient is near zero, since in a metal so small a one may be mostly the k-mesh's noise."]}, "run_times": {"this_property": ["r²SCAN single point with electric field gradients, 2 runs (10 atoms): 9 s (1,176 k-points) and 12 s (2,352 k-points) on 16 vCPUs (AMD EPYC)."]}}